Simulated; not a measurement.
{"formula": "MnFe2Ru", "space_group": "I4/mmm", "property": "magnetic ground state among collinear orders", "method": {"name": "r²SCAN", "program": "dft", "known_error": "On metals of V to Ni other than oxides and halides in our tests, it told rightly whether a magnet has a net moment or is an antiferromagnet in 82 of 96, made strong magnets' net moments 14% too large on average, and gave moments to 13 of 22 that have no magnetic order. Its competing phases and elements may have used any of our builds. Put on one zero, their energies agreed within 0.13 meV per atom in nine of ten, but about one magnetic run in fifty ended in another state."}, "notes": ["The moments are spins alone, and a site's is that within a sphere whose radius is about 0.4 of its atom's shortest bond.", "Moments that are too large can reverse the polarisation's sign, as they do in iron.", "r²SCAN puts the magnetic metals Cr, Fe and Co too low in energy beside many of their compounds, so one that has been made can seem unstable, most of all where that element is among its competing phases.", "In our tests r²SCAN made most magnetic metals' net moments too large, a few by over half. A weak moment can be several times too large, and even a large one may not be real."], "caution": "Some of these results are doubtful; see the notes after them.", "values": {"magnetic_order": "ferrimagnetic", "kind_of_order_is_decided_in_this_method": true, "net_moment_μB_per_formula_unit": 2.51, "magnetisation_T": 0.57, "site_moments_μB": {"Mn": -3.52, "Fe": 2.92, "Ru": 0.46}, "spin_polarisation_at_fermi_level_percent": -6, "list_of_orders": [{"order": "the ground state's order (spins opposed in none of the Fe–Fe pairs at 2.60 Å, all of the Fe–Mn pairs at 2.64 Å and none of the Fe–Fe pairs at 3.77 Å)", "energy_meV_per_magnetic_atom": -246}, {"order": "spins opposed in none of the Fe–Fe pairs at 2.60 Å, half of the Fe–Mn pairs at 2.64 Å and all of the Fe–Fe pairs at 3.77 Å", "energy_meV_per_magnetic_atom": -180}, {"order": "spins opposed in all of the Fe–Fe pairs at 2.60 Å, half of the Fe–Mn pairs at 2.64 Å and all of the Fe–Fe pairs at 3.77 Å", "energy_meV_per_magnetic_atom": -143}, {"order": "parallel spins", "energy_meV_per_magnetic_atom": 0}]}, "structure": {"cell": {"a": 3.683, "c": 7.547}, "sites": [["Mn", "2a", 0, 0, 0], ["Fe", "4d", 0, 0.5, 0.25], ["Ru", "2b", 0, 0, 0.5]], "relaxed_in": "r²SCAN", "starting_structure": "a calculated one from the Alexandria database"}, "ground_state": {"method": "r²SCAN", "program": "dft", "energy_above_hull_meV_per_atom": 107}, "notes_on_the_results": {"notes": ["By their coarse meshes of k-points, the list's energies can be several meV off.", "The polarisation is averaged over about 0.1 eV, and is negative since it favours the minority spin.", "Spins are parallel out to 2.60 Å, and opposed in all of the Fe–Mn pairs at 2.64 Å and in none of the Fe–Fe pairs at 3.68 Å.", "This is the lowest state found from 16 collinear starts. The list's distances and energies, per Mn or Fe atom, are from rougher runs with fewer k-points, on one structure close to the final one. With the two compared states relaxed and with the full k-points, this state lies 214 meV per Mn or Fe atom below parallel spins. The list leaves out further states, from −120 up.", "A start with parallel spins that is relaxed from this order's structure ends 126 meV per Mn or Fe atom above it. So the larger difference holds a change of structure, and isn't only a coupling of the spins."]}}